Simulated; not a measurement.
{"formula": "Cu2GaAlO4", "space_group": "P-3m1", "property": "spin–orbit splittings at the band edges", "method": {"name": "r²SCAN with spin–orbit coupling", "program": "dft", "known_error": "In our tests on 11 semiconductors with no atom heavier than tellurium, r²SCAN's split-off energies were typically 5% under the measured ones (in Carrier and Wei, arXiv:cond-mat/0403409), while its gaps are usually too narrow, and its spin splittings have had only one test against measurement (Sakano et al., arXiv:1205.3005)."}, "notes": ["The bands, and so the gap, were made self-consistent with spin–orbit coupling, with no atom moved.", "The crystal has an inversion, which with time reversal keeps every level twofold, so no band's spins are split.", "The remaining notes are on the crystal's structure and ground state.", "r²SCAN binds monovalent Cu in oxides too weakly against divalent Cu and the metal, by about 0.1 eV for each Cu atom in our test against measurement. So it makes Cu₂O unstable against CuO and Cu, though the real one is stable.", "r²SCAN puts Cu's and Ag's filled d levels too high, so such a compound's gap is typically 0.8 to 1.5 eV too narrow, and can close."], "structure": {"cell": {"a": 2.905, "c": 11.375}, "sites": [["Cu", "2d", "1/3", "2/3", 0.2534], ["Ga", "1a", 0, 0, 0], ["Al", "1b", 0, 0, 0.5], ["O", "2d", "1/3", "2/3", 0.0905], ["O", "2d", "1/3", "2/3", 0.4167]], "relaxed_in": "r²SCAN", "starting_structure": "a calculated one from the Open Quantum Materials Database"}, "values": {"r²SCAN_gap_without_the_coupling_eV": 1.72, "r²SCAN_gap_with_the_coupling_eV": 1.71, "valence_top_at": "H", "conduction_bottom_at": "Γ", "valence_spin_splitting_meV": 0, "valence_spin_splitting_coefficient_α_eV_Å": 0, "conduction_spin_splitting_meV": 0, "conduction_spin_splitting_coefficient_α_eV_Å": 0}, "measured": ["Measured on CuAl0.5Ga0.5O2 (alloy, R-3m): band gap 2.84 eV (optical absorption)."], "ground_state": {"method": "r²SCAN", "program": "dft", "energy_above_hull_meV_per_atom": 9, "magnetic_order": "none"}, "notes_on_the_results": {"notes": ["Without the coupling, neither edge is a threefold level that lies clear of the other bands, so no split-off energy is given."]}, "run_times": {"this_property": ["r²SCAN+SOC single point with band energies (8 atoms, 128 k-points, with a search for the band edges): 22 s on 16 vCPUs (AMD EPYC)."]}}